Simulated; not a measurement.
{"formula": "AgMgRhF6", "space_group": "P-31c", "property": "lattice thermal conductivity", "of": {"temperature_K": 600}, "method": {"name": "the phonons' Boltzmann equation with three-phonon, four-phonon and isotope scattering, and wave-like tunnelling between branches, on forces from r²SCAN", "program": "The DFT code, phono3py 4.13 and FourPhonon 1.3, with our own scripts for the force constants", "known_error": "In our test of r²SCAN near 300 K on 7 crystals with such strongly damped phonons, it was typically a factor of 1.4 from the measured value, and mostly too low."}, "notes": ["The crystal is taken as perfectly ordered, and any mixing of its elements on one kind of site, as in a solid solution, would usually lower the conductivity, and greatly if their masses differ widely.", "The conductivity is a mean over directions, for the perfect lattice as it is at 0 K, whether or not that survives to this temperature.", "The force constants were fitted to the forces in 78 randomly displaced supercells, with Born charges found by perturbation theory with r²SCAN.", "The strongest bonds set the cubic forces' share, which says little of a loosely held atom.", "The carriers' medians are weighted by the heat that each mode carries, and that of the free path needn't be the product of the other two. These medians follow whichever modes still carry the heat, so more scattering can raise them.", "The carriers' speed along a direction is only its part that way, and the figures that name no direction are of the mean.", "Branches are counted from the lowest at each wavevector.", "The phonons' mesh has 405 wavevectors, and a listed mode's share of the heat is that of all its equivalent wavevectors together. The modes nearest Γ also stand for the longer waves that the mesh misses, so their shares, and those of the lowest frequencies, depend on the mesh. The four-phonon rates are sampled at random, so the lifetime and share of a mode that is scattered mostly that way can be far off.", "Tunnelling between branches is in the conductivity, and is left out of the shares of the heat and of the medians.", "Wavevectors q are in the reciprocal axes of the conventional cell.", "The remaining notes are on the crystal's structure and ground state.", "r²SCAN puts Cu's and Ag's filled d levels too high, so such a compound's gap is typically 1 to 2 eV too narrow, and can close."], "caution": "Some of these results are doubtful; see the notes after them.", "structure": {"cell": {"a": 5.255, "c": 10.422}, "sites": [["Ag", "2b", 0, 0, 0], ["Mg", "2c", "1/3", "2/3", 0.25], ["Rh", "2d", "2/3", "1/3", 0.25], ["F", "12i", 0.0013, 0.3598, 0.648]], "relaxed_in": "r²SCAN", "starting_structure": "a calculated one from the Alexandria database"}, "values": {"conductivity_W_per_m_K": 1.2, "conductivity_by_axis_W_per_m_K": {"a": 1.5, "b": 1.5, "c": 0.64}, "isotopically_pure_conductivity_W_per_m_K": 1.2, "conductivity_in_100_nm_grains_W_per_m_K": 1.1, "conductivity_by_axis_within_one_100_nm_grain_W_per_m_K": {"a": 1.4, "b": 1.4, "c": 0.6}, "frequency_below_which_heat_is_carried_in_100_nm_grains_cm-1": {"50%": 54, "90%": 225}, "percent_of_heat_by_the_lowest_three_branches_in_100_nm_grains": 52, "lattice_thermal_diffusivity_mm2_per_s": 0.42, "isochoric_heat_capacity_MJ_per_m3_K": 2.85, "heat_carriers": {"median_free_path_nm": 3.7, "median_speed_km_per_s": 1.7, "median_lifetime_ps": 2.2, "percent_of_heat_capacity_that_carries_half_the_heat": 2.0}, "heat_carriers_along_the_best_direction": {"median_speed_km_per_s": 1.4, "median_lifetime_ps": 2.1, "percent_of_heat_capacity_that_carries_half_the_heat": 1.3}, "heat_carriers_along_the_worst_direction": {"median_speed_km_per_s": 1.3, "median_lifetime_ps": 2.5, "percent_of_heat_capacity_that_carries_half_the_heat": 0.61}, "frequency_below_which_heat_is_carried_cm-1": {"50%": 51, "90%": 218}, "percent_of_heat_by_frequency_cm-1": {"0 to 50": 50, "50 to 100": 27, "100 to 150": 8, "150 to 200": 4, "200 to 250": 4, "250 to 300": 1, "300 to 350": 1, "350 to 400": 0, "400 to 450": 0, "over 450": 5}, "percent_of_heat_by_branch": {"1": 16, "2": 18, "3": 21, "4": 9, "5": 8, "6": 3, "7 to 54": 25}, "modes_that_carry_the_most_heat": [{"branch": 3, "at": "q = (1/9, 0, 0)", "equivalent_wavevectors": 6, "frequency_cm-1": 38, "speed_km_per_s": 4.4, "lifetime_ps": 6.7, "percent_of_heat": 7.6}, {"branch": 3, "at": "q = (1/9, 0, 1/5)", "equivalent_wavevectors": 12, "frequency_cm-1": 43, "speed_km_per_s": 4.1, "lifetime_ps": 3.1, "percent_of_heat": 4.8}, {"branch": 2, "at": "q = (1/9, 0, 1/5)", "equivalent_wavevectors": 12, "frequency_cm-1": 21, "speed_km_per_s": 2.2, "lifetime_ps": 7.2, "percent_of_heat": 3.5}, {"branch": 1, "at": "q = (1/9, 0, 1/5)", "equivalent_wavevectors": 12, "frequency_cm-1": 18, "speed_km_per_s": 1.7, "lifetime_ps": 9.9, "percent_of_heat": 2.8}, {"branch": 2, "at": "q = (1/9, 0, 0)", "equivalent_wavevectors": 6, "frequency_cm-1": 19, "speed_km_per_s": 2.4, "lifetime_ps": 7.1, "percent_of_heat": 2.3}, {"branch": 3, "at": "q = (0, 0, 1/5)", "equivalent_wavevectors": 2, "frequency_cm-1": 21, "speed_km_per_s": 3.2, "lifetime_ps": 13, "percent_of_heat": 2.1}, {"branch": 1, "at": "q = (1/9, 0, 2/5)", "equivalent_wavevectors": 12, "frequency_cm-1": 25, "speed_km_per_s": 1.7, "lifetime_ps": 9.0, "percent_of_heat": 1.8}, {"branch": 5, "at": "q = (1/9, 0, 2/5)", "equivalent_wavevectors": 12, "frequency_cm-1": 54, "speed_km_per_s": 3.3, "lifetime_ps": 2.1, "percent_of_heat": 1.7}], "heat_capacity_weighted_anharmonic_linewidth_percent_of_frequency": 6.3, "that_linewidth_without_four_phonon_scattering_percent": 4.0, "cubic_forces_at_classical_thermal_displacements_percent_of_harmonic": 28, "four_phonon_percent_of_heat_carrying_phonons_scattering": 23, "tunnelling_percent_of_conductivity": 32}, "ground_state": {"method": "r²SCAN", "program": "dft", "energy_above_hull_meV_per_atom": 30, "magnetic_order": "none"}, "notes_on_the_results": {"notes": ["The conductivity would be 24% higher without four-phonon scattering, and unchanged in the relaxation-time approximation.", "Our own correction for the longest sound waves, which phono3py's mesh samples poorly, gives 7% of the conductivity.", "The grains' walls are taken to scatter every phonon. The conductivity in grains includes 0.39 W/(m K) of tunnelling, which was calculated again with the walls' scattering added to the modes' widths. The values by axis within one grain include tunnelling.", "Tunnelling isn't calculated again for the mean values without four-phonon scattering and with one isotope of each element, but is held at 0.39 W/(m K).", "By the fitted force constants, the lowest optical mode at Γ is 49 cm⁻¹, moving the atoms mostly perpendicular to c, with 48% of its kinetic energy on F and 43% on Rh; and the lowest mode of the waves that double the cell, at A, is 30 cm⁻¹, moving the atoms mostly perpendicular to c, with 35% of its kinetic energy on F, 32% on Rh and 25% on Ag. Under 40 cm⁻¹ the fit can be off by tens of cm⁻¹, and can hide a weak instability. A mode can be low because its atoms are heavy, so these shares needn't show which atom is held most loosely.", "At 600 K its phonons are strongly damped. Heat then also shifts their frequencies, which is left out, and can change the value by a third or more.", "A separate calculation of its harmonic spectrum, by frozen waves, found no imaginary mode at its own wavevectors."]}, "run_times": {"this_property": ["Drawing of randomly displaced supercells: 2 s on 4 vCPUs (AMD EPYC).", "r²SCAN single point, 42 runs: from 14 s (54 atoms, 3 k-points) to 27 s (90 atoms, 2 k-points) on 4 vCPUs (AMD EPYC), summing to 15 min.", "r²SCAN single point, 40 runs: from 5 s (72 atoms, 4 k-points) to 22 s (90 atoms, 2×2×2 k-mesh) on 16 vCPUs (AMD EPYC), summing to 8.7 min.", "r²SCAN DFPT permittivity and Born charges with their ground state (18 atoms, 75 k-points, further k-points of its own for the field's response): 14 s on 16 vCPUs (AMD EPYC).", "phono3py and FourPhonon, phonon Boltzmann transport with three-phonon scattering and randomly sampled four-phonon processes, after a fit of force constants to given forces (18 atoms, 405 three-phonon q-points): 3.2 min on 16 vCPUs (AMD EPYC).", "Together these used 4.3 vCPU-hours."]}}